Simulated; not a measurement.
{"formula": "Sr(OH)2", "space_group": "Pnma", "property": "point defect", "of": {"defect": "Sr vacancy"}, "method": {"name": "r²SCAN supercell at one k-point, searched from several starting structures in PBEsol, corrected for its size, and set against HSE06's band edges", "program": "VASP 6.6.1, with our DFT code for the band edges and the permittivity, and pydefect 0.10.1 for the correction", "known_error": "This sort of defect wasn't checked systematically, but donors' levels deeper than 0.1 eV were 0.4 eV from measured ones on average, and anion vacancies' 0.6 eV, and localised holes were up to 0.8 eV too deep; formation energies were 0.5 eV off for Schottky and Frenkel pairs, nearly all in halides, and a like calculation of neutral oxygen vacancies was 0.8 eV off."}, "notes": ["Charges from +4 to −2 were calculated, in a supercell of 80 atoms whose images lie 9.9 Å apart. There, at one mean-value k-point, away from Γ, VASP relaxed 50 defect structures with PBEsol, and then, with r²SCAN, the best at each charge that the defect held. A relaxation stops, often at its first step in the second functional, once it is predicted to gain under 4 meV more in the first or 8 meV in the second, and that gain is counted. One that runs out of steps may have up to 50 meV left. The size correction (after Kumagai and Oba) uses a static permittivity of 8.8 to 9.6 by axis.", "The remaining notes are on the crystal's structure and ground state.", "The gap in r²SCAN is typically 20 to 30% too narrow, by our tests."], "caution": "Some of these results are doubtful; see the notes after them.", "structure": {"cell": {"a": 9.833, "b": 3.915, "c": 6.041}, "sites": [["Sr", "4c", 0.1602, 0.25, 0.102], ["O", "4c", 0.3737, 0.25, 0.8706], ["O", "4c", 0.3939, 0.25, 0.3473], ["H", "4c", 0.4093, 0.25, 0.1885], ["H", "4c", 0.4717, 0.25, 0.8718]], "relaxed_in": "r²SCAN", "starting_structure": "a calculated one from the Materials Project"}, "values": {"host_band_gap_eV": 5.92, "stable_charges": [3, 2, 1, -1, -2], "further_charges_may_be_stable": true, "transition_levels": [{"charges": "+3/+2", "above_valence_band_eV": 0.34, "below_conduction_band_eV": 5.57}, {"charges": "+2/+1", "above_valence_band_eV": 0.9, "below_conduction_band_eV": 5.02}, {"charges": "+1/-1", "above_valence_band_eV": null, "below_conduction_band_eV": null}, {"charges": "-1/-2", "above_valence_band_eV": 2.54, "below_conduction_band_eV": 3.38, "kind": "hole localised at the defect"}], "formation_energy_with_fermi_level_at_valence_band_top_eV": {"+4": 0.52, "+3": 0.11, "+2": 0.45, "+1": 1.35, "0": 3.32, "-1": 5.14, "-2": 7.67}, "formation_energy_with_fermi_level_in_mid_gap_eV": 1.75, "growth_for_these_energies": {"favours_the_defect": "most", "chemical_potentials_from_elements_at_0_K_eV": {"Sr": -5.53}, "in_equilibrium_with": ["O₂ gas at 1000 K and 1 bar", "solid Sr(OH)₂·H₂O from the Materials Project"]}, "opposite_growth": {"chemical_potentials_from_elements_at_0_K_eV": {"Sr": -3.46}, "in_equilibrium_with": ["H₂ gas at 1000 K and 1 bar", "solid SrO from the Materials Project"], "adds_to_formation_energy_eV": 2.07}, "unpaired_electrons": {"+3": 1, "+2": 2, "+1": 1, "-1": 1, "-2": 0}, "capture_of_a_carrier": {"charge_before": -1, "captures": "electron", "zero_phonon_line_eV": 3.38, "relaxation_energy_eV": 1.69, "mean_phonon_energy_meV": 94, "huang_rhys_factor": null, "classical_barrier_to_nonradiative_capture_eV": 0.42, "emission_peak_if_radiative_eV": 1.69, "emission_width_at_300_K_eV": 0.96}}, "ground_state": {"method": "r²SCAN", "program": "our DFT code", "energy_above_hull_meV_per_atom": 0, "magnetic_order": "none"}, "notes_on_the_results": {"notes": ["Aligned by the mean electrostatic potential, HSE06's valence-band top lies 0.83 eV below r²SCAN's, and its conduction-band bottom 0.34 eV above r²SCAN's, whose gap is 4.75 eV with the supercell's settings. Unless it is said below, a deep level stays put while those edges move, so its depth changes by that edge's shift.", "The level (+1/−1) isn't settled, since if the localised hole comes out too deep, it comes out too near the valence band. The crossing (+1/−2) doesn't depend on that, and lies 2.11 eV above the valence-band top. At the level (−1/−2) the hole is localised on a single O (one with 1 H and 2 Sr neighbours). Its energy is taken from the orbital that it empties, in the distorted cell with that orbital filled, since r²SCAN would spread it out, and moves with the valence-band top from r²SCAN to HSE06.", "At a charge of −2, its 4 nearest H (at first 2.50 to 2.86 Å away) move by 0.1 to 0.4 Å inwards, and its 7 nearest O (at first 2.52 to 2.73 Å away) move by 0.1 to 0.5 Å outwards. At a charge of +1, with one unpaired electron and 97% of the atoms' spin on two O, one H atom nearby moves 2.0 Å towards the site, and then has 1 O at 0.98 Å, while one other H atom moves 1.2 Å towards the site, and two O have formed a bond of 1.35 Å. At a charge of +2, with two unpaired electrons and 84% of the atoms' spin on two O, one H atom nearby moves 2.2 Å, and then has 1 O at 0.97 Å, while one other H atom moves 1.4 Å, and two O have formed a bond of 1.26 Å. At a charge of +3, with one unpaired electron and 96% of the atoms' spin on three O, one H atom nearby moves 2.0 Å towards the site, and then has 1 O at 0.98 Å, while 3 other H atoms move 1.1 to 1.5 Å, and 3 atoms have between them formed 2 O–O bonds of 1.34 to 1.38 Å. At a charge of −1 the defect has the localised hole. 92% of its orbital is on one O. The O's bond to H, of 0.97 Å, lengthens by 0.04 Å, and its 2 bonds to Sr, of 2.52 Å, lengthen by 0.18 Å. The O moves 0.26 Å relative to those neighbours.", "At a charge of 0 it or the atoms near it can rearrange, but the best such structure that was found misses being stable by 0.08 eV where it comes nearest: one H atom nearby moves 3.1 Å, into the empty site, and then has 2 O at 1.17 to 1.26 Å, and two O have formed a bond of 1.50 Å.", "At a charge of −1 the defect can capture an electron from the conduction-band bottom, which frees 3.38 eV. The atoms then move, by 5.6 amu^½ Å in mass-weighted distance, and give 1.69 eV to phonons, so the emission peaks at 1.69 eV. Of that relaxation, 0.62 eV is the correction for the cell's size, mostly for the ions' polarisation beyond it. The motion and its forces are only those within the cell. By the forces that set off that motion, the phonons' mean energy is 94 meV, and so the Huang–Rhys factor is 18. That makes the band 0.94 eV wide at half its height in the cold, and 0.96 eV at 300 K. The two states' parabolas cross 0.42 eV up, which is the classical barrier to capture without light. Any error in HSE06's gap passes into these energies. Stiff modes rule the phonons' mean energy, and far softer ones the atoms' motion, so that Huang–Rhys factor can't be trusted. In our tests in GaN, this method's emission peaks were 0.15 to 0.9 eV too low.", "At a charge of +4, +2 and 0 at least one starting structure didn't settle, or rearranged the whole cell, and is left out. At a charge of 0 or above, the vacancy's holes can bond the anions around it in many ways. So further starting structures brought those anions together, or moved one towards the empty site. The most promising new structures, if any, were also relaxed in r²SCAN, and count where it finds them clearly lower. A still lower one isn't ruled out.", "By this method a hole also traps itself in the perfect crystal, by 1.03 eV, so no more than the rest of its depth binds it to the defect.", "These numbers aren't settled, and are only for information. Counted from the valence-band top, the runs put the level (+1/−1) at 1.89 eV.", "H₂ and O₂ are taken as no richer than at 1000 K and 1 bar, and all else is at 0 K. With the Fermi level less than 2.08 eV below the conduction-band bottom its energy is below zero, so it would form until it had pushed the Fermi level back.", "At a charge of +4, where it isn't stable, the last carriers may be the band's own, which only so small a cell holds near the defect. The size correction reaches 2.7 eV, so the energy at a charge of +4 is less sure. The level (+3/+2) lies inside r²SCAN's own valence band, and would leave the gap if it moved with that edge to HSE06's. By this method, the last hole at a charge of +3 and +2 is bound hardly more deeply, if at all, than one that traps itself in the perfect crystal, which gains 1.03 eV with its self-interaction avoided. So it may belong or pass to the host, and those charges may not be stable. Each charge's spin was chosen at a k-point that splits degenerate levels, and in PBEsol unless another came close there, so a higher one may be the true one. Only the nearest neighbours are listed, so longer bonds may be left out. HSE06 often makes so wide a gap too narrow, by a few tenths of an eV or, in the widest, by over 2 eV, so levels may lie further from one edge or both than is given, and one just inside the true gap may be missed. The edges' error also passes into the formation energies of charged states, and of those with a shallow or localised carrier.", "The remaining notes are on the crystal's structure and ground state.", "An estimate puts this formula's other structure higher. It rests on a stored DFT result in ABINIT's r²SCAN, shifted by a fit to the scale of our DFT code's r²SCAN. Only the shift depends on a structure that a learned potential relaxed."]}, "run_times": {"this_property": ["Our DFT code, r²SCAN single point (20 atoms, 40 k-points): 6 s on 4 vCPUs (Intel Xeon).", "Our DFT code, HSE06 single point with band energies (20 atoms, 30 k-points, bands at 2 k-points): 36 s on 16 vCPUs (AMD EPYC).", "Our DFT code, r²SCAN single point with band energies (20 atoms, 96 k-points, bands at 4 k-points): 15 s on 4 vCPUs (Intel Xeon).", "Our DFT code, r²SCAN DFPT Γ-point phonons, permittivity and Born charges with their ground state (20 atoms, 40 k-points, further k-points of its own for the field's response): 32 s on 16 vCPUs (AMD EPYC).", "pydefect, finite-size charge corrections, 59 runs: 2 to 6 s each on 4 vCPUs, summing to 2.5 min.", "Its runs, timed or not, include those on the perfect crystal, and any on an element, but not those behind its hull of competing phases."]}}